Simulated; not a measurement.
{"material": "amorphous Zr₅₀Si₂₂Hf₂₀La₈ oxide", "family": "amorphous high-κ oxides", "design": {"base": "Zr", "second": "Hf", "second_percent": 20, "third": "Si", "third_percent": 22, "fourth": "La", "fourth_percent": 8, "nitrogen": 0}, "nominal_atomic_percent": {"Hf": 6.76, "La": 2.7, "O": 66.22, "Si": 7.43, "Zr": 16.89}, "method": "One cell of this glass, which learned potentials quenched from the melt and DFT then relaxed. One cell's values scatter about the glass's. Springs kept the hot anions from pairing. So fast a quench leaves more disorder than a real glass has, and the composition may really crystallise or unmix. VASP then calculated the cells in r²SCAN+rVV10 at one k-point, without spin. A cell counts as relaxed if no force is over 0.15 eV/Å. A learned potential proposes how the ions follow a strain or a field, and directions in which it slides are pinned. That can leave one cell's modulus a fifth too high. The moduli are Voigt's averages, an upper bound. Neighbours are counted within 1.32 times the cation's usual distance to its three nearest anions, and their means are over the cations. The mean bond length averages each kind of bond's median. The formation energy is from the elements' crystals and molecules, whose runs had their own cutoff and k-meshes, with no correction. The electrons' responses are plain r²SCAN's. The spectrum is of independent electrons on a finer mesh, with the empty bands raised by HSE06's shift. Tauc's line is fitted where α is 30,000 to 200,000 per cm, and no gap is given where it ends well below the cells' lowest transitions. The index is at 633 nm, from ε∞ in a finite field, with that spectrum's dispersion.", "check_against_measurements": {"summary": "Against measurements on dense films and bulk glasses of oxides and oxynitrides, this method's mean error, and its root-mean-square error in a change, were: density 1% low and 5% (45 cases); Young's modulus 18% low and 21% (29 cases); index 1% high and 3% (34 cases); dielectric constant κ 3% low and 37% (76 cases); Tauc gap 13% low and 23% (31 cases, and 1 with no value). Over amorphous materials of all sorts, they were 1% high and 2% for 50 bond lengths, and 1% high and 13% for 53 coordination numbers. No formation energy or thermal conductivity was compared.", "properties": {"density": {"bar": "met", "least_change_taken_as_resolved": "12%"}, "Young's modulus": {"bar": "missed, with an error in a change of 21% (23% among films), against a bar of 11% and 64% for predicting no change", "least_change_taken_as_resolved": "26%"}, "refractive index": {"bar": "missed, with an error in a change of 4.1% among films, against a bar of 3.5% and 19% for predicting no change", "least_change_taken_as_resolved": "7%"}, "dielectric constant κ": {"bar": "missed, with an error in a change of 37% (45% among films), against a bar of 15% and 90% for predicting no change", "least_change_taken_as_resolved": "57%"}, "Tauc gap": {"bar": "missed, with an error in a change of 23%, against a bar of 9% and 39% for predicting no change", "least_change_taken_as_resolved": "26%"}, "mean bond length": {"bar": "missed, with an error in a change of 2.7% among films, against a bar of 2% and 22% for predicting no change", "least_change_taken_as_resolved": "4%"}, "mean coordination number": {"bar": "missed, with an error in a change of 13% (15% among films), against a bar of 10% and 69% for predicting no change", "least_change_taken_as_resolved": "17%"}}}, "known_limit": "In the comparison with measurements, five of nine films with much La or Zr had a calculated κ of 1.6 to 1.8 times the measured one, though two of LaLuO₃ had a third too little. So a rise in κ that comes from adding either may not be real.", "atoms_in_the_cell": {"Hf": 7, "La": 2, "O": 65, "Si": 7, "Zr": 17}, "density_g_per_cm3": 5.805, "youngs_modulus_gpa": 120.514, "mean_coordination": 6.091, "mean_bond_length_angstrom": 2.103, "formation_energy_ev_per_atom": -3.53, "static_dielectric_constant": 17.804, "refractive_index": 2.032, "tauc_gap_ev": 5.339, "bulk_modulus_gpa": 91.684, "shear_modulus_gpa": 47.042, "electronic_dielectric_constant": 4.008, "hse06_gap_between_levels_at_gamma_ev": 4.961, "failures": [], "structure_from_the_learned_potential": {"cubic_cell_side_angstrom": 10.782, "positions_angstrom": {"Hf": [[9.402, 1.057, 10.158], [3.242, 9.736, 9.094], [2.975, 4.737, 5.067], [9.942, 1.034, 2.904], [4.443, 7.051, 1.167], [3.793, 2.333, 7.377], [4.322, 6.343, 7.644]], "La": [[9.017, 8.418, 4.717], [6.877, 10.459, 7.449]], "O": [[8.381, 8.273, 7.406], [2.148, 4.139, 3.142], [6.313, 8.134, 0.605], [9.618, 2.056, 4.684], [0.543, 7.644, 3.376], [2.815, 5.688, 0.856], [2.92, 9.5, 4.953], [4.732, 0.145, 3.793], [8.988, 10.502, 5.971], [9.464, 5.283, 0.507], [6.448, 2.702, 3.38], [4.615, 4.389, 3.941], [0.82, 5.101, 9.674], [8.173, 5.613, 7.535], [4.681, 8.835, 2.354], [5.863, 3.111, 0.222], [10.406, 4.572, 2.875], [7.992, 4.003, 5.396], [8.222, 1.854, 7.07], [5.863, 1.866, 8.184], [1.867, 9.747, 2.007], [9.287, 10.428, 8.846], [1.754, 3.069, 0.798], [5.312, 9.132, 5.83], [9.171, 2.639, 1.448], [8.179, 6.842, 9.697], [0.964, 1.758, 2.899], [2.967, 2.696, 5.373], [10.34, 4.122, 7.148], [1.821, 3.007, 8.155], [7.96, 0.442, 2.481], [3.879, 2.683, 9.452], [5.894, 5.665, 0.158], [3.051, 7.927, 8.063], [3.386, 8.187, 10.707], [3.328, 5.754, 9.28], [7.811, 4.019, 9.568], [8.647, 8.255, 1.8], [5.303, 10.145, 9.101], [10.219, 0.093, 0.922], [8.947, 6.155, 4.509], [3.556, 4.561, 6.961], [1.165, 9.186, 9.354], [10.265, 9.988, 3.455], [6.034, 7.324, 8.086], [4.672, 0.831, 6.07], [5.6, 3.187, 6.0], [7.493, 1.123, 10.43], [7.788, 4.696, 2.207], [5.653, 4.63, 8.51], [6.865, 8.794, 3.857], [1.115, 5.674, 5.034], [3.538, 6.789, 5.661], [0.028, 1.476, 6.934], [10.609, 7.058, 8.664], [3.505, 1.932, 2.509], [5.664, 0.498, 1.298], [10.233, 2.691, 9.265], [0.697, 7.258, 0.822], [6.105, 6.265, 5.378], [3.442, 0.252, 10.748], [3.153, 6.891, 3.152], [3.024, 0.526, 7.955], [0.342, 8.506, 6.174], [5.995, 6.483, 2.708]], "Si": [[2.085, 2.733, 2.331], [0.27, 2.803, 7.843], [9.406, 1.266, 6.105], [4.318, 10.255, 5.247], [9.3, 4.264, 1.746], [7.6, 7.028, 8.134], [6.26, 4.373, 10.003]], "Zr": [[6.613, 4.818, 4.055], [4.699, 2.216, 4.35], [5.126, 7.593, 4.303], [1.788, 7.815, 5.009], [2.482, 4.002, 9.993], [9.62, 5.204, 9.15], [7.078, 3.562, 7.25], [1.454, 5.984, 2.371], [10.41, 8.927, 8.021], [5.207, 1.203, 10.039], [9.92, 4.638, 5.038], [7.658, 6.669, 0.948], [0.089, 9.009, 1.72], [1.759, 7.067, 9.783], [3.593, 10.6, 1.931], [6.77, 9.531, 2.044], [7.048, 2.062, 1.611]]}}, "structure_relaxed_by_dft": {"cubic_cell_side_angstrom": 10.727, "positions_angstrom": {"Hf": [[9.349, 1.083, 10.133], [3.201, 9.712, 9.045], [2.956, 4.728, 5.025], [9.91, 1.004, 2.898], [4.411, 7.016, 1.144], [3.807, 2.362, 7.341], [4.304, 6.334, 7.576]], "La": [[8.962, 8.311, 4.661], [6.838, 10.392, 7.418]], "O": [[8.331, 8.232, 7.338], [2.138, 4.11, 3.141], [6.289, 8.114, 0.604], [9.611, 2.056, 4.677], [0.481, 7.549, 3.326], [2.836, 5.618, 0.862], [2.826, 9.514, 4.992], [4.664, 0.134, 3.794], [8.999, 10.41, 5.957], [9.456, 5.274, 0.499], [6.457, 2.681, 3.438], [4.611, 4.379, 3.924], [0.837, 5.09, 9.583], [8.134, 5.584, 7.48], [4.655, 8.785, 2.345], [5.812, 3.119, 0.249], [10.355, 4.481, 2.842], [7.958, 3.943, 5.398], [8.207, 1.821, 7.047], [5.865, 1.862, 8.174], [1.856, 9.644, 2.044], [9.2, 10.386, 8.823], [1.691, 3.076, 0.8], [5.23, 9.062, 5.828], [9.167, 2.584, 1.374], [8.139, 6.814, 9.646], [1.008, 1.688, 2.895], [2.953, 2.688, 5.348], [10.3, 4.087, 7.091], [1.848, 3.013, 8.117], [7.926, 0.474, 2.491], [3.879, 2.683, 9.426], [5.857, 5.662, 0.154], [3.016, 7.906, 8.001], [3.357, 8.156, 10.651], [3.336, 5.76, 9.232], [7.776, 3.997, 9.543], [8.604, 8.226, 1.819], [5.267, 10.092, 9.062], [10.186, 0.085, 0.92], [8.779, 6.02, 4.351], [3.54, 4.557, 6.921], [1.133, 9.177, 9.294], [10.216, 9.912, 3.448], [5.997, 7.323, 8.062], [4.697, 0.841, 6.057], [5.557, 3.179, 6.005], [7.441, 1.12, 10.422], [7.726, 4.558, 2.121], [5.626, 4.622, 8.457], [6.816, 8.79, 3.869], [1.065, 5.634, 4.99], [3.488, 6.773, 5.613], [0.074, 1.438, 6.923], [10.533, 7.046, 8.596], [3.522, 1.955, 2.468], [5.625, 0.525, 1.334], [10.199, 2.699, 9.225], [0.705, 7.208, 0.782], [6.048, 6.23, 5.392], [3.406, 0.259, 10.7], [3.111, 6.858, 3.128], [3.016, 0.545, 7.892], [0.309, 8.418, 6.112], [6.017, 6.457, 2.695]], "Si": [[2.08, 2.713, 2.317], [0.302, 2.787, 7.807], [9.396, 1.237, 6.091], [4.254, 10.217, 5.264], [9.269, 4.205, 1.686], [7.556, 6.996, 8.089], [6.217, 4.359, 9.959]], "Zr": [[6.634, 4.806, 4.051], [4.684, 2.209, 4.33], [5.101, 7.555, 4.276], [1.758, 7.797, 4.934], [2.499, 4.009, 9.962], [9.588, 5.187, 9.083], [7.053, 3.526, 7.233], [1.419, 5.924, 2.326], [10.329, 8.93, 7.938], [5.191, 1.192, 10.015], [9.872, 4.566, 4.979], [7.619, 6.642, 0.953], [0.072, 8.941, 1.684], [1.736, 7.051, 9.678], [3.554, 10.544, 1.938], [6.735, 9.517, 2.045], [7.022, 2.115, 1.629]]}}, "run_times": ["melt and quench on the learned potential PET-MAD-S 1.6 (with VASP's single points, to correct its pressure), 6 runs (98 to 103 atoms): 5,710 to 9,492 s each on 4 vCPUs (AMD EPYC).", "r²SCAN+rVV10 relaxation in VASP, 6 runs (98 to 103 atoms): 299 to 1,756 s each on 16 vCPUs (AMD EPYC, Intel Xeon).", "r²SCAN response to a field in VASP, 4 runs (98 to 101 atoms): 2,579 to 4,920 s each on 16 vCPUs (AMD EPYC).", "r²SCAN+rVV10 force constants in VASP, 4 runs (98 to 101 atoms): 717 to 1,336 s each on 16 vCPUs (AMD EPYC, Intel Xeon).", "r²SCAN+rVV10 elastic constants in VASP, 6 runs (98 to 103 atoms): 1,026 to 1,840 s each on 16 vCPUs (AMD EPYC).", "HSE06 levels in VASP, 4 runs (98 to 101 atoms): 197 to 448 s each on 16 vCPUs (AMD EPYC, Intel Xeon).", "r²SCAN optical spectrum in VASP, 4 runs (98 to 101 atoms): 512 to 1,017 s each on 16 vCPUs (AMD EPYC, Intel Xeon)."]}